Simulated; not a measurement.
{"material": "amorphous La₂Si₂O₇", "defect": "Si vacancy", "method": "These results are calculated by density functional theory, in the hybrid HSE06 unless a key names another functional. The film is modelled by 6 periodic cells, with no surface, which were chosen from 8 for a low energy, a wide gap and few dangling bonds. First the learned potential PET-MAD-S 1.6 quenched them from the melt at about 70 K/ps, with springs to keep hot anions from pairing. r²SCAN then aged each by keeping whichever of over 100 local disturbances lowered it, and r²SCAN+rVV10 relaxed it to zero stress. Plain r²SCAN then relaxed its atoms once more. Each site is a random Si atom of a cell. The film only relaxes about the defect, and isn't melted or annealed with it. The search can move the defect by a bond or more, and to another place at each charge. Our plane-wave PAW DFT code relaxed each charge at fixed volume and spin, first in r²SCAN (500 eV) from distorted starts and from the neighbouring charges' structures, and then in HSE06 (450 eV) from the best of those, at Γ. Spin–orbit coupling and zero-point motion are left out. Charged cells have Kumagai and Oba's correction, and vertical levels that of Gake et al., both in our own code, with the film's dielectric constants from perturbation theory in r²SCAN, at Γ in one to three of its cells.", "known_error": "In our tests, mostly on vacancies, H and main-group guests in oxides and nitrides, a site's thermodynamic level in HSE06 moved by 0.05 eV in VASP at the same structures (root mean square), by 0.2 in a cell four times as large, and by 0.2 with 60% more starts, which moved a mean of six sites by 0.1. Most hardly moved, and a few by 1 eV or more. Those starts moved HSE06's vertical levels by 0.4 eV, and formation energies in both HSE06 and r²SCAN by 0.2, apart from two sites in Si₃N₄. Where we compared them, HSE06's gaps of such cells lay from about 1.5 eV under measured ones (SiO₂ and AlN) to about 1 over (Nb₂O₅), so whether a level near an edge is in a real film's gap isn't settled.", "check_against_measurements": "In HSE06, eleven vertical levels in amorphous oxides were 0.9 eV from measured absorption, photoemission and detrapping energies (root mean square), which misses our bar of 0.6, though an absorption also has the attraction that these leave out. The error in a change was 1.2 eV, against 2.1 for predicting none. HSE06's thermodynamic levels in two silicate glasses failed against redox potentials in melts: under 80% of pairs were in order, and changes were worse than predicting none. A melt compensates each charge and these cells don't, and the errors follow the defect's charge, by about 1 eV for each unit.", "definitions": "A level is the Fermi level at which two relaxed charges are equal in energy, whatever barrier lies between them. A vertical level keeps the atoms of its first charge, and has no attraction between electron and hole. Each method's edges are its own highest filled and lowest empty levels of the same cell with nothing added. They can be tail states, and they and the film's own traps can lie on the miscoordinated atoms that a fast quench leaves. U is the level at which a charge gains an electron less that at which it loses one. It is given only at sites where every carrier is on or beside the defect, so its mean needn't be the difference of the mean levels. A carrier counts as spread if under about half of it lies in a sphere of 15 atoms' volume. So small a cell can't hold a shallow, hydrogen-like state. A state with no unpaired electron is spin-restricted. Each method has its own state of each charge, which is the lowest that it found, except that one with a spread carrier has to be 0.7 eV lower to count, and one with a carrier trapped elsewhere 0.5 eV. Charges that weren't tried can be lower, as the film itself can trap further carriers. A bond is any contact within 0.45 Å of the covalent radii's sum that no third atom bridges at over 80°. Formation energies have the Fermi level at the method's own valence edge, and exchange atoms with Si. They leave out what the glass itself gained, where undoing the defect shows a gain. An atom's spin or share is that in its Voronoi cell.", "charges_tried": ["−2", "−3", "−4"], "site": "5 of 6", "place_angstrom": [3.91, 9.25, 0.87], "bonds_of_the_Si_that_was_there_in_r2scan": "O at 1.60, O at 1.61, O at 1.61, O at 1.65 Å", "the_host_cells_atoms_by_number_of_bonds_in_r2scan": {"La": {"7": 4, "8": 13, "9": 3}, "O": {"2": 2, "3": 37, "4": 31}, "Si": {"4": 20}}, "structure_before_relaxing_made_from_the_r2scan_host": {"lattice_angstrom": [[11.786, 0.058, 0.11], [0.051, 11.281, -0.24], [0.107, -0.241, 11.636]], "positions_angstrom": {"La1": [4.78, 4.21, 3.66], "La2": [4.64, 8.33, 8.77], "La3": [4.33, 10.48, 3.99], "La4": [0.31, 7.92, 4.21], "La5": [5.18, 3.74, 9.41], "La6": [7.48, 11.22, 8.01], "La7": [5.59, -0.11, 11.48], "La8": [0.71, 4.44, 2.29], "La9": [8.58, 6.7, 8.09], "La10": [9.68, 0.58, 11.57], "La11": [11.52, 8.8, 8.54], "La12": [2.45, 5.19, 6.98], "La13": [11.77, 4.0, 9.86], "La14": [10.41, 7.96, 0.88], "La15": [6.3, 6.34, 0.72], "La16": [2.99, 0.35, 8.51], "La17": [12.07, 11.17, 2.31], "La18": [8.87, 5.41, 3.88], "La19": [8.49, 3.2, 6.7], "La20": [7.99, 10.57, 2.6], "O21": [4.79, 10.36, 1.65], "O22": [6.49, 4.02, 1.76], "O23": [2.78, 7.4, 10.29], "O24": [6.23, 8.9, 3.96], "O25": [8.56, 5.87, 1.37], "O26": [8.06, 9.65, 6.59], "O27": [0.55, 6.13, 5.84], "O28": [2.44, 9.76, 0.33], "O29": [11.92, 0.78, 7.49], "O30": [6.97, 8.13, 9.32], "O31": [4.5, 5.45, 10.89], "O32": [4.48, 1.74, 5.13], "O33": [2.77, 1.44, 0.52], "O34": [9.53, 3.14, 4.54], "O35": [11.97, 8.89, 2.26], "O36": [10.41, 8.49, 6.34], "O37": [2.8, 3.29, 2.46], "O38": [3.59, 2.59, 7.53], "O39": [2.21, 9.66, 9.34], "O40": [0.2, 4.15, 7.41], "O41": [1.77, 1.69, 9.85], "O42": [11.02, 6.5, 8.27], "O43": [6.56, 6.21, 3.85], "O44": [0.2, 0.73, 0.2], "O45": [4.75, 5.94, 8.18], "O46": [3.5, 8.15, 1.96], "O47": [9.35, 1.18, 7.39], "O48": [9.44, 8.17, 9.94], "O49": [12.16, 8.43, 10.85], "O50": [7.64, 8.42, 0.37], "O51": [4.57, 5.13, 5.78], "O52": [6.71, 3.13, 4.75], "O53": [9.6, 1.11, 2.65], "O54": [2.24, 4.91, 9.64], "O55": [4.41, 5.82, 2.05], "O56": [9.76, 5.34, 6.28], "O57": [11.77, 2.39, 3.24], "O58": [9.77, 10.25, 0.97], "O59": [2.67, 7.62, 7.2], "O60": [8.24, 7.52, 5.2], "O61": [10.84, 5.45, 0.23], "O62": [4.05, 9.81, 6.74], "O63": [7.81, 10.37, 10.43], "O64": [10.66, 1.94, 9.59], "O65": [0.79, 3.28, 0.23], "O66": [5.9, 7.36, 6.23], "O67": [2.18, 6.11, 0.66], "O68": [10.77, 6.39, 3.15], "O69": [6.58, 1.52, 6.77], "O70": [6.47, 0.42, 4.32], "O71": [4.89, 1.89, 2.09], "O72": [7.13, 4.95, 10.31], "O73": [6.96, 5.07, 7.14], "O74": [2.68, 8.84, 4.7], "O75": [7.47, 2.58, 9.24], "O76": [2.68, 0.6, 3.01], "O77": [1.42, 9.88, 6.72], "O78": [2.5, 3.5, 5.28], "O79": [9.9, 3.74, 2.1], "O80": [10.26, 10.76, 8.91], "O81": [7.21, 1.38, 1.05], "O82": [5.1, -0.34, 9.29], "O83": [2.03, 6.26, 3.23], "O84": [5.51, 2.39, 11.3], "O85": [0.24, 10.82, 4.57], "O86": [9.04, 3.42, 11.34], "O87": [2.29, 0.83, 6.03], "O88": [9.29, 4.47, 8.9], "O89": [9.38, 9.58, 4.1], "O90": [4.91, 8.66, 11.22], "Si91": [6.12, 2.6, 1.15], "Si92": [6.63, 7.56, 4.73], "Si93": [2.94, 5.83, 10.77], "Si94": [0.93, 11.26, 5.9], "Si95": [3.02, 6.6, 2.03], "Si96": [10.56, 0.88, 8.4], "Si97": [10.17, 2.49, 3.23], "Si98": [5.58, 5.83, 6.78], "Si99": [6.15, 1.7, 5.23], "Si100": [3.16, 2.26, 5.98], "Si101": [2.76, 8.93, 6.3], "Si102": [3.22, 1.8, 2.07], "Si103": [1.92, 8.78, 10.65], "Si104": [1.44, 1.59, 11.42], "Si105": [9.08, 8.95, 5.56], "Si106": [8.24, 3.81, 9.94], "Si107": [8.0, 8.72, 10.49], "Si108": [11.24, 5.53, 6.93], "Si109": [9.53, 4.71, 0.82]}}, "gap_in_hse06_ev": 5.53, "gap_in_r2scan_ev": 4.51, "levels": [{"charges": "−2/−3", "above_valence_edge_in_hse06_ev": 2.77, "below_conduction_edge_in_hse06_ev": 2.76, "above_valence_edge_in_r2scan_ev": 2.14}, {"charges": "−3/−4", "above_valence_edge_in_hse06_ev": 1.97, "below_conduction_edge_in_hse06_ev": 3.56, "above_valence_edge_in_r2scan_ev": 1.31}, {"charges": "−2/−4", "above_valence_edge_in_hse06_ev": 2.37, "below_conduction_edge_in_hse06_ev": 3.16, "above_valence_edge_in_r2scan_ev": 1.73}], "vertical_levels": [{"from_charge": "−3", "to_charge": "−4", "above_valence_edge_in_hse06_ev": 3.84, "below_conduction_edge_in_hse06_ev": 1.69}], "u_by_charge_in_hse06_ev": {"−3": -0.8}, "states_in_hse06": [{"charge": "−2", "unpaired_electrons": 0, "carriers": "on or beside the defect", "lowest_of_the_charges_tried_at_fermi_levels": "below 2.37 eV", "formation_energy_in_r2scan_ev": 12.12, "correction_included_in_hse06_ev": 0.6, "new_bonds_between_anions": ["O50–O90 at 1.44 Å"], "other_minima": [{"uncorrected_energy_over_this_in_hse06_ev": 0.25, "unpaired_electrons": 0}, {"uncorrected_energy_over_this_in_hse06_ev": 1.43, "unpaired_electrons": 2}], "unpaired_electrons_tried_in_either_method": [0, 2], "starts": {"HSE06": 3, "r²SCAN": 24}, "largest_force_ev_per_angstrom": 0.024, "relaxed_positions_of_atoms_that_moved_over_0.15_angstrom": {"La1": [5.18, 4.1, 3.58], "La2": [4.67, 8.2, 9.07], "La3": [4.22, 9.78, 3.76], "La4": [0.43, 8.1, 3.93], "La6": [7.22, 10.77, 7.93], "La7": [4.73, -0.55, 11.99], "La8": [0.8, 4.44, 2.16], "La9": [8.32, 6.8, 8.26], "La10": [9.49, 0.72, 11.44], "La11": [11.67, 8.74, 8.66], "La12": [2.18, 5.66, 6.05], "La16": [3.19, 0.26, 8.65], "La17": [12.51, 11.27, 2.18], "La18": [9.42, 5.49, 3.94], "La19": [8.31, 2.96, 6.66], "La20": [7.62, 10.93, 2.65], "O21": [5.52, 10.31, 1.96], "O22": [6.28, 3.95, 1.38], "O23": [3.03, 7.54, 10.82], "O24": [6.07, 8.38, 3.99], "O26": [8.42, 9.06, 6.94], "O27": [-0.17, 6.06, 5.28], "O28": [2.4, 10.07, 0.47], "O29": [11.64, 0.9, 7.07], "O30": [7.03, 8.48, 9.28], "O32": [4.37, 2.17, 5.23], "O33": [2.48, 1.52, 0.8], "O34": [9.57, 3.07, 4.4], "O35": [11.43, 9.31, 2.24], "O36": [10.74, 8.88, 5.7], "O37": [2.92, 3.34, 2.73], "O38": [3.66, 2.58, 7.75], "O39": [2.38, 9.6, 9.51], "O40": [0.24, 4.7, 7.39], "O41": [1.81, 1.52, 9.91], "O42": [10.6, 6.91, 7.81], "O43": [7.01, 5.81, 3.97], "O44": [0.0, 0.78, 0.17], "O45": [4.66, 6.06, 8.0], "O46": [2.84, 8.26, 2.52], "O47": [9.07, 0.91, 7.53], "O48": [9.34, 8.04, 10.13], "O49": [12.29, 8.4, 10.97], "O50": [6.81, 8.74, 0.14], "O51": [4.55, 5.28, 5.52], "O52": [6.81, 2.57, 4.73], "O53": [9.53, 1.18, 2.33], "O54": [1.98, 5.2, 10.04], "O55": [4.55, 6.14, 2.38], "O56": [9.45, 5.12, 6.35], "O57": [11.78, 2.33, 3.06], "O58": [8.86, 9.84, 0.45], "O59": [1.99, 7.61, 7.6], "O60": [8.53, 7.66, 4.78], "O61": [10.78, 5.49, 0.03], "O62": [3.98, 9.44, 7.08], "O63": [8.06, 10.63, 10.05], "O64": [10.61, 1.99, 9.38], "O65": [0.69, 3.31, 0.12], "O66": [6.44, 7.0, 6.27], "O67": [2.32, 6.06, 1.01], "O68": [11.09, 6.47, 2.69], "O69": [6.26, 1.36, 6.99], "O70": [5.88, 0.04, 4.72], "O71": [4.86, 1.87, 1.93], "O72": [7.18, 5.19, 10.21], "O73": [6.58, 4.57, 7.22], "O74": [2.56, 8.3, 5.18], "O75": [7.48, 2.8, 9.2], "O76": [2.94, 0.54, 3.08], "O77": [1.43, 10.05, 6.92], "O78": [2.15, 3.47, 5.66], "O79": [10.0, 3.85, 2.02], "O80": [10.68, 10.73, 8.88], "O81": [7.1, 1.34, 0.86], "O82": [5.04, -0.67, 9.6], "O83": [2.13, 5.97, 3.56], "O84": [5.24, 2.2, 11.04], "O85": [0.81, 10.75, 4.44], "O87": [2.38, 0.87, 6.29], "O88": [9.42, 4.65, 9.02], "O89": [8.75, 10.25, 4.49], "O90": [5.55, 8.22, 11.4], "Si91": [5.96, 2.48, 0.79], "Si92": [6.92, 7.26, 4.69], "Si93": [2.94, 5.9, 11.06], "Si95": [3.04, 6.69, 2.41], "Si97": [10.18, 2.46, 3.04], "Si98": [5.54, 5.68, 6.71], "Si99": [5.86, 1.46, 5.43], "Si100": [3.1, 2.37, 6.24], "Si101": [2.55, 8.81, 6.69], "Si102": [3.24, 1.86, 2.23], "Si103": [2.03, 8.88, 10.92], "Si104": [1.29, 1.58, 11.42], "Si105": [9.17, 9.09, 5.5], "Si106": [8.27, 4.0, 9.91], "Si107": [8.12, 9.07, 10.61], "Si108": [10.92, 5.68, 6.79]}}, {"charge": "−3", "unpaired_electrons": 1, "carriers": "on or beside the defect", "formation_energy_in_r2scan_ev": 14.25, "correction_included_in_hse06_ev": 1.23, "atoms_with_most_spin": [{"atom": "O90", "spin": 0.88, "from_where_the_vacancy_was_made_angstrom": 1.8, "bonds": "La at 2.42, La at 2.51, La at 2.57 Å"}], "other_minima": [{"uncorrected_energy_over_this_in_hse06_ev": -0.34, "unpaired_electrons": 1, "carriers": "some trapped elsewhere in the film"}, {"uncorrected_energy_over_this_in_hse06_ev": 0.1, "unpaired_electrons": 1}, {"uncorrected_energy_over_this_in_hse06_ev": 0.57, "unpaired_electrons": 1}, {"uncorrected_energy_over_this_in_hse06_ev": 2.71, "unpaired_electrons": 1, "carriers": "some trapped elsewhere in the film"}], "unpaired_electrons_tried_in_either_method": [1], "starts": {"HSE06": 5, "r²SCAN": 17}, "largest_force_ev_per_angstrom": 0.045, "relaxed_positions_of_atoms_that_moved_over_0.15_angstrom": {"La1": [5.26, 4.07, 3.49], "La2": [4.54, 8.11, 8.99], "La3": [4.31, 9.76, 3.69], "La4": [0.48, 8.07, 3.94], "La6": [7.25, 10.83, 8.01], "La7": [4.82, -0.59, 11.94], "La8": [0.85, 4.44, 2.18], "La9": [8.37, 6.62, 8.13], "La10": [9.53, 0.53, 11.53], "La12": [2.26, 5.62, 6.04], "La13": [11.78, 4.08, 9.73], "La14": [10.3, 8.06, 0.78], "La16": [3.21, 0.24, 8.62], "La17": [12.54, 11.23, 2.12], "La18": [9.45, 5.52, 3.89], "La19": [8.35, 2.96, 6.63], "La20": [7.78, 10.92, 2.62], "O21": [5.66, 10.24, 1.89], "O22": [6.31, 3.92, 1.3], "O23": [2.91, 7.51, 10.77], "O24": [6.12, 8.35, 4.02], "O26": [8.41, 9.11, 6.99], "O27": [-0.09, 6.01, 5.26], "O28": [2.41, 10.08, 0.41], "O29": [11.64, 0.86, 7.04], "O32": [4.42, 2.12, 5.2], "O33": [2.51, 1.53, 0.81], "O34": [9.66, 3.15, 4.43], "O35": [11.65, 9.2, 2.22], "O36": [10.77, 8.81, 5.83], "O37": [2.97, 3.32, 2.73], "O38": [3.7, 2.54, 7.71], "O39": [2.37, 9.59, 9.46], "O40": [0.29, 4.58, 7.34], "O41": [1.89, 1.53, 9.92], "O42": [10.69, 6.77, 7.84], "O43": [7.05, 5.78, 4.03], "O44": [0.05, 0.83, 0.16], "O45": [4.54, 5.94, 7.91], "O46": [2.94, 8.24, 2.46], "O47": [9.09, 0.95, 7.53], "O50": [7.59, 8.31, 0.17], "O51": [4.61, 5.2, 5.45], "O52": [6.87, 2.55, 4.72], "O53": [9.45, 1.32, 2.39], "O54": [2.01, 5.13, 10.0], "O55": [4.62, 6.11, 2.34], "O56": [9.49, 5.11, 6.33], "O57": [11.83, 2.32, 3.07], "O58": [9.37, 10.24, 0.9], "O59": [2.03, 7.6, 7.56], "O60": [8.55, 7.63, 4.9], "O61": [10.73, 5.56, -0.03], "O62": [3.98, 9.45, 7.04], "O63": [7.95, 10.33, 10.2], "O64": [10.73, 2.04, 9.31], "O66": [6.41, 6.97, 6.31], "O67": [2.38, 6.02, 0.99], "O68": [11.11, 6.5, 2.69], "O69": [6.31, 1.34, 6.97], "O70": [5.95, 0.02, 4.69], "O71": [4.9, 1.85, 1.93], "O72": [7.2, 5.12, 10.18], "O73": [6.62, 4.57, 7.24], "O74": [2.61, 8.3, 5.14], "O76": [2.98, 0.5, 3.06], "O77": [1.43, 10.03, 6.88], "O78": [2.2, 3.44, 5.61], "O79": [10.1, 3.89, 2.02], "O80": [10.61, 10.76, 8.89], "O81": [7.08, 1.29, 0.77], "O82": [5.08, -0.72, 9.52], "O83": [2.19, 5.97, 3.54], "O84": [5.19, 2.15, 11.02], "O85": [0.8, 10.73, 4.4], "O87": [2.39, 0.86, 6.26], "O89": [8.87, 10.2, 4.49], "O90": [5.16, 8.22, 11.33], "Si91": [5.97, 2.45, 0.74], "Si92": [6.94, 7.23, 4.74], "Si93": [2.94, 5.87, 11.03], "Si95": [3.11, 6.67, 2.38], "Si97": [10.23, 2.52, 3.06], "Si98": [5.53, 5.62, 6.68], "Si99": [5.91, 1.43, 5.41], "Si100": [3.14, 2.34, 6.2], "Si101": [2.56, 8.81, 6.64], "Si102": [3.28, 1.84, 2.23], "Si103": [1.98, 8.9, 10.88], "Si105": [9.21, 9.08, 5.57], "Si108": [11.0, 5.6, 6.76]}}, {"charge": "−4", "unpaired_electrons": 0, "lowest_of_the_charges_tried_at_fermi_levels": "above 2.37 eV", "formation_energy_in_r2scan_ev": 15.57, "correction_included_in_hse06_ev": 2.08, "unpaired_electrons_tried_in_either_method": [0], "starts": {"HSE06": 2, "r²SCAN": 11}, "largest_force_ev_per_angstrom": 0.022, "relaxed_positions_of_atoms_that_moved_over_0.15_angstrom": {"La1": [5.31, 4.04, 3.44], "La2": [4.55, 8.06, 9.13], "La3": [4.32, 9.74, 3.75], "La4": [0.54, 8.04, 3.94], "La6": [7.24, 10.8, 8.01], "La7": [4.89, -0.83, 11.96], "La8": [0.9, 4.39, 2.22], "La9": [8.41, 6.6, 8.11], "La10": [9.51, 0.54, 11.53], "La12": [2.32, 5.6, 6.08], "La14": [10.28, 8.09, 0.79], "La15": [6.24, 6.6, 0.55], "La16": [3.25, 0.24, 8.68], "La17": [12.55, 11.21, 2.13], "La18": [9.49, 5.54, 3.9], "La19": [8.36, 2.96, 6.64], "La20": [7.79, 11.0, 2.66], "O21": [5.73, 10.18, 2.0], "O22": [6.28, 3.88, 1.26], "O23": [2.67, 7.42, 10.71], "O24": [6.07, 8.26, 4.05], "O26": [8.44, 9.1, 6.97], "O27": [-0.02, 5.98, 5.27], "O28": [2.36, 10.01, 0.48], "O29": [11.64, 0.83, 7.01], "O32": [4.44, 2.1, 5.21], "O33": [2.46, 1.51, 0.83], "O34": [9.66, 3.18, 4.43], "O35": [11.64, 9.19, 2.25], "O36": [10.79, 8.78, 5.79], "O37": [3.01, 3.27, 2.73], "O38": [3.71, 2.55, 7.72], "O39": [2.42, 9.61, 9.53], "O40": [0.33, 4.54, 7.36], "O41": [1.85, 1.52, 9.93], "O42": [10.74, 6.74, 7.83], "O43": [7.08, 5.72, 4.08], "O44": [0.02, 0.81, 0.17], "O45": [4.51, 5.91, 7.88], "O46": [2.95, 8.2, 2.51], "O47": [9.09, 0.95, 7.52], "O48": [9.51, 8.09, 9.8], "O49": [12.14, 8.61, 10.92], "O50": [7.81, 8.28, 0.15], "O51": [4.65, 5.17, 5.43], "O52": [6.9, 2.47, 4.7], "O53": [9.37, 1.42, 2.36], "O54": [2.09, 4.94, 10.04], "O55": [4.67, 6.1, 2.33], "O56": [9.54, 5.09, 6.33], "O57": [11.8, 2.29, 3.08], "O58": [9.38, 10.3, 0.97], "O59": [2.02, 7.58, 7.61], "O60": [8.55, 7.62, 4.88], "O61": [10.71, 5.61, -0.05], "O62": [3.99, 9.43, 7.1], "O63": [8.0, 10.31, 10.18], "O64": [10.74, 2.04, 9.27], "O66": [6.45, 6.94, 6.33], "O67": [2.42, 5.97, 1.01], "O68": [11.17, 6.47, 2.69], "O69": [6.33, 1.37, 7.01], "O70": [5.94, -0.05, 4.81], "O71": [4.91, 1.79, 1.9], "O72": [7.21, 5.16, 10.19], "O73": [6.63, 4.55, 7.26], "O74": [2.64, 8.24, 5.2], "O76": [3.0, 0.46, 3.07], "O77": [1.45, 10.0, 6.9], "O78": [2.22, 3.42, 5.6], "O79": [10.14, 3.93, 2.02], "O80": [10.62, 10.77, 8.87], "O81": [7.05, 1.26, 0.69], "O82": [5.14, -0.7, 9.5], "O83": [2.25, 5.92, 3.56], "O84": [5.12, 2.17, 10.99], "O85": [0.86, 10.7, 4.42], "O87": [2.41, 0.84, 6.29], "O89": [8.89, 10.2, 4.49], "O90": [5.18, 8.3, 11.26], "Si91": [5.93, 2.41, 0.69], "Si92": [6.95, 7.18, 4.76], "Si93": [2.92, 5.84, 11.03], "Si95": [3.15, 6.63, 2.4], "Si96": [10.54, 0.84, 8.25], "Si97": [10.22, 2.55, 3.05], "Si98": [5.54, 5.59, 6.68], "Si99": [5.92, 1.41, 5.45], "Si100": [3.16, 2.33, 6.21], "Si101": [2.58, 8.78, 6.7], "Si102": [3.3, 1.79, 2.22], "Si103": [1.93, 8.89, 10.9], "Si105": [9.23, 9.06, 5.55], "Si107": [8.08, 8.7, 10.33], "Si108": [11.05, 5.57, 6.76]}}]}